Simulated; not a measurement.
{"formula": "AmPd2", "space_group": "Fd-3m", "property": "Bader charges", "method": {"name": "r²SCAN, with Bader's analysis of the density", "program": "our DFT code", "known_error": "In our tests on over 100 crystals, our DFT code's and VASP's mean charges of an element differed by 0.01 e in the median, and by about 0.3 e at most, in perchlorates, where our DFT code's match a calculation with all the electrons."}, "notes": ["A Bader charge is not an oxidation state: in a salt it's usually smaller, and in an alloy it also counts how the atoms share the space.", "Our own script averages the atoms' charges, and gives any maximum of the density on a bond between two like atoms of a non-metal or metalloid to those atoms.", "Electrons between the atoms, as in an electride, count as an atom's unless the density has a maximum there.", "The values leave out spin–orbit coupling.", "The remaining notes are on the crystal's structure and ground state.", "One compound that might be among its lowest competing phases, Am₁₀Pd₂₁ (structure by analogy, space group C2/m, with 62 atoms in its primitive cell), went uncalculated, so the energy above the hull may be too low.", "Nearly all the compounds of Am from which the hull is built are copies of like elements' compounds, so a missing competing phase is likelier than usual.", "A partly filled 5f shell has several states in r²SCAN, and a calculation can end in one that is up to 0.1 eV per atom above the lowest, with another gap and another ranking of the magnetic orders. In our tests, r²SCAN's volumes for metals with moments on americium ran from 4 to 15% too large. In our tests against measurement, r²SCAN bound trivalent americium too weakly, by about 0.8 eV for each Am atom, and tetravalent by 0.4. So it can make americium divalent where it really isn't.", "The ground state's moments on americium are the spins alone, without the orbital moments that spin–orbit coupling brings. In trivalent americium, the usual kind, the orbital moment cancels the spin, so americium may really have no moment.", "DFT can miss strong correlation in the 5f bands of americium, so the real states at the Fermi level may be quite different.", "r²SCAN can give a metal moments that are too large, or that the real one lacks, and can choose the wrong order."], "caution": "The crystal's structure or ground state is in some doubt; see the notes after the results.", "values": {"mean_charges_e": {"Am": 1.14, "Pd": -0.57}, "mean_basin_volumes_Å3": {"Am": 20.7, "Pd": 18.6}}, "structure": {"origin_choice": 2, "cell": {"a": 7.734}, "sites": [["Am", "8a", 0.125, 0.125, 0.125], ["Pd", "16d", 0.5, 0.5, 0.5]], "relaxed_in": "r²SCAN", "starting_structure": "a guess, made by putting other elements into another crystal's structure, with its cell estimated from like compounds, by learned potentials and a fit to DFT's volumes"}, "ground_state": {"method": "r²SCAN", "program": "our DFT code", "energy_above_hull_meV_per_atom": 0, "magnetic_order": "ferromagnetic"}, "notes_on_the_results": {"notes": ["The remaining notes are on the crystal's structure and ground state.", "Spin–orbit coupling takes the ground state's density of states at the Fermi level from 0.72 to 1.48 per eV per atom. So large a change may come from a sharp peak, and is then unreliable."]}, "run_times": {"this_property": ["Our DFT code, r²SCAN single point with Bader charges (6 atoms, 9×9×9 k-mesh, spin-polarised): 50 s on 4 vCPUs (Intel Xeon)."]}}